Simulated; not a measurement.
{"material": "amorphous SiO₂/largely crystalline HfO₂ with an oxide layer of 75% Ca and 25% Sc", "family": "dipole layers between amorphous silica and largely crystalline hafnia", "design": {"dopant": "Ca", "codopant": "Sc", "share": 25}, "added_cations_1e14_per_cm2": {"Ca": 5.44, "Sc": 1.81}, "method": "Learned potentials made this structure. NEP89 quenched the two films, and PET-MAD relaxed them, and then, with every mass set to 25 u, melted the middle of the stack at 5000 K, held it at 3200 K for 4.5 ps, cooled it to 1400 K in 9 ps and then to 100 K, and relaxed it. r²SCAN at 500 eV (PAW, Γ point, dipole correction) then relaxed it for up to 12 steps, towards 0.12 eV/Å. Atoms tagged 0 stayed where the potentials put them, and those tagged 2 moved as one body. The undoped stacks' and crystalline oxides' values were calculated beforehand in the DFT code, with the same PAW files. A threshold shift is the vacuum step of a blank, which is the same stack with a layer of HfO₂, less this stack's.", "check_against_measurements": "This method missed its check: for six elements, differences between mean shifts were 0.32 V off, where 0.25 was allowed and predicting no change gives 0.44. That supports a large change's direction, and not its size. The other quantities are unchecked. No measured shift was compared for Ca. Measured with Sc alone, in other stacks: −0.05 V for a whole film of its oxide, with fixed charge taken out (Adachi et al., ECS Transactions 11(4), 157, 2007).", "limits": "There is no silicon channel, gate metal or fixed charge, and the layer was put at the interface by hand. The potentials have no explicit long-range electrostatics. PET-MAD's energies favour large dipoles more than r²SCAN's do, so it probably exaggerates differences between layers. The slab's free faces can set its gap. The melt's height is fixed by an assumed volume for each oxide, which the added thickness mostly repeats.", "note": "This is one small glass. Its step scatters from glass to glass by 0.6 to 1.2 V, depending on the layer, so only the mean of many is a prediction. A state's shares are as the DFT code divides it among the atoms, and another division would give other shares.", "zero_of_the_shifts": "The blank only adds HfO₂ to HfO₂, which should shift nothing, yet its vacuum step lies 0.26 ± 0.05 V from that of the stack with no layer, for an unknown cause. So the zero of these shifts is unsure by about that much, and those from the blank were mostly more negative than the measured ones.", "threshold_shift_of_all_cells_V": {"mean": -0.64, "standard_error": 0.078, "cells": 128, "mean_from_the_stack_with_no_layer": -0.376}, "r2SCAN": {"vacuum_step_hafnia_less_silica_eV": -1.61, "slab_gap_eV": 4.044, "highest_filled_state_shares": {"Si": 0.05, "O": 0.93, "Hf": 0.0, "Ca": 0.02, "Sc": 0.0}, "lowest_empty_state_shares": {"Si": 0.0, "O": 0.39, "Hf": 0.49, "Ca": 0.01, "Sc": 0.11}, "threshold_shift_V": 0.192, "largest_force_left_eV_per_angstrom": 0.09, "dopants": {"Ca": {"effective_coordination_number": 4.87, "oxygen_bond_angstrom": 2.319, "share_of_its_oxygens_on_Si": 0.7, "share_of_its_oxygens_on_Hf": 0.52}, "Sc": {"effective_coordination_number": 4.37, "oxygen_bond_angstrom": 2.074, "share_of_its_oxygens_on_Si": 0.7, "share_of_its_oxygens_on_Hf": 0.3}}, "Si_O_Si_bridges": 38, "oxygens_on_one_Si": 20, "O_O_bonds": 0}, "structure_from_the_learned_potentials": {"cell_angstrom": [10.5, 10.5, 29.0], "elements": "Si O O Si Si Si Si O O Si Si O Si O O O O O O Si O O Si O O O O Si O Si O Si O O O O O O Si O O O Si O Si O Si Si O Si O Si Si O O Si O O O O O O O Si O Si O O O O O O O O O Hf Hf Hf O O O Hf O Hf O Hf O Hf Hf Hf O O O Hf O O Hf Hf O O Hf Hf O O O Hf O O Hf O O Hf O O O O O Hf Hf O O Hf O O Hf O O Hf Hf O O O O O O O O O O O Hf O O O Ca Ca O Ca Ca O O O O Ca Sc O Ca O O Sc O", "tags": "00011000001101010111011001100101111101110100111110001101111001001010101012121222221222212211211211212121112211121121212211221222211121121121112211111111111111111", "positions_angstrom": [[0.76, 0.581, 6.107], [4.452, 4.374, 8.273], [8.65, 3.185, 6.996], [8.083, 6.469, 16.087], [9.244, 3.418, 10.453], [4.683, 7.5, 6.806], [5.706, 1.906, 6.199], [0.191, 9.733, 6.813], [2.17, 0.05, 5.454], [8.631, 1.666, 6.407], [6.302, 7.096, 10.799], [4.73, 7.078, 10.49], [9.533, 9.768, 7.956], [10.268, 6.746, 18.154], [4.379, 6.017, 6.193], [1.328, 4.618, 16.272], [1.183, 1.844, 7.032], [1.548, 1.424, 10.694], [9.456, 1.843, 10.181], [9.916, 4.028, 13.155], [5.341, 3.475, 5.934], [5.536, 10.23, 9.85], [7.162, 4.484, 12.337], [3.704, 10.429, 7.709], [3.813, 7.754, 8.162], [4.486, 9.369, 12.294], [10.285, 10.435, 11.875], [9.352, 4.511, 7.6], [2.787, 3.875, 6.296], [9.834, 8.525, 15.032], [4.206, 8.718, 5.816], [2.185, 3.197, 16.181], [10.355, 10.074, 9.332], [9.376, 5.587, 15.767], [10.317, 3.818, 11.594], [6.412, 0.569, 12.435], [7.197, 1.58, 5.656], [6.763, 8.55, 11.39], [3.183, 4.396, 9.349], [6.5, 5.886, 11.869], [8.646, 0.603, 7.649], [3.257, 3.756, 10.863], [1.56, 3.396, 7.243], [2.054, 3.38, 8.788], [3.338, 7.371, 9.669], [7.644, 6.614, 17.69], [4.024, 9.237, 13.864], [3.015, 2.07, 10.99], [2.343, 8.336, 10.384], [7.62, 7.162, 7.955], [9.89, 1.242, 5.413], [4.726, 0.668, 8.739], [5.799, 9.891, 11.475], [3.527, 1.959, 12.51], [8.622, 8.436, 7.952], [0.082, 0.696, 10.505], [7.185, 6.795, 9.469], [3.927, 1.597, 9.772], [6.2, 3.59, 13.288], [9.582, 4.357, 9.196], [0.354, 4.46, 6.964], [2.458, 8.854, 13.851], [4.675, 0.869, 5.479], [4.265, 4.461, 6.648], [8.51, 4.911, 13.196], [3.661, 10.243, 6.084], [2.641, 5.882, 9.537], [8.454, 5.859, 7.371], [9.884, 10.062, 14.702], [5.608, 1.663, 7.816], [7.738, 3.66, 11.036], [6.298, 7.531, 7.068], [2.458, 5.017, 19.683], [6.624, 1.553, 23.584], [2.953, 6.075, 14.629], [5.186, 1.552, 22.058], [6.123, 1.762, 17.645], [10.441, 5.047, 22.054], [6.298, 10.301, 21.772], [9.068, 5.046, 23.522], [3.772, 6.807, 21.579], [10.436, 1.551, 22.056], [10.334, 3.273, 18.097], [5.183, 8.553, 22.064], [3.77, 10.305, 21.576], [7.771, 10.3, 23.156], [9.03, 3.292, 21.571], [3.596, 6.839, 19.398], [7.774, 6.799, 23.157], [7.774, 3.296, 23.154], [5.079, 0.039, 17.847], [2.442, 8.557, 19.658], [3.812, 8.557, 23.536], [0.985, 5.07, 18.337], [2.224, 10.222, 17.755], [9.024, 6.802, 21.572], [3.692, 10.298, 19.369], [8.89, 10.278, 19.503], [1.372, 8.552, 23.584], [10.146, 4.992, 19.945], [2.521, 6.802, 23.161], [8.826, 3.294, 19.381], [6.307, 3.3, 21.763], [10.116, 1.548, 19.934], [0.587, 8.184, 16.105], [3.663, 3.234, 19.498], [1.057, 3.299, 21.763], [6.629, 5.048, 23.584], [0.97, 1.453, 18.238], [7.542, 3.547, 17.684], [8.354, 8.025, 15.615], [2.523, 3.299, 23.158], [5.002, 3.428, 17.914], [10.203, 10.275, 17.982], [1.05, 6.801, 21.77], [4.912, 8.509, 19.804], [1.048, 10.302, 21.77], [8.807, 6.849, 19.488], [2.519, 10.303, 23.16], [9.064, 8.552, 23.527], [4.128, 0.178, 14.621], [1.001, 6.246, 15.075], [3.814, 1.552, 23.533], [3.779, 3.298, 21.575], [6.257, 5.062, 18.272], [6.299, 6.802, 21.773], [1.377, 5.049, 23.584], [10.435, 8.552, 22.056], [5.19, 5.049, 22.06], [4.886, 6.587, 17.656], [7.654, 5.083, 19.726], [10.228, 8.545, 19.943], [9.02, 10.302, 21.57], [4.97, 5.093, 19.894], [4.952, 1.616, 19.901], [6.624, 8.551, 23.587], [2.42, 1.492, 19.654], [7.71, 1.318, 18.898], [1.372, 1.555, 23.585], [7.769, 8.647, 19.296], [0.992, 8.504, 18.24], [2.438, 3.187, 17.831], [3.818, 5.05, 23.529], [9.064, 1.546, 23.529], [1.091, 8.605, 12.108], [8.703, 0.703, 13.199], [6.384, 1.817, 15.676], [7.836, 3.602, 15.276], [6.146, 8.575, 17.804], [4.92, 8.184, 14.771], [3.384, 3.189, 15.131], [2.213, 6.796, 17.832], [9.48, 2.689, 13.921], [1.743, 10.39, 15.328], [5.137, 1.72, 13.886], [1.229, 1.882, 16.165], [3.004, 4.256, 13.164], [10.348, 7.502, 13.852], [6.665, 5.729, 15.628], [4.671, 6.47, 15.546], [0.752, 4.806, 13.661]]}, "structure_after_r2SCAN": {"cell_angstrom": [10.5, 10.5, 29.0], "elements": "Si O O Si Si Si Si O O Si Si O Si O O O O O O Si O O Si O O O O Si O Si O Si O O O O O O Si O O O Si O Si O Si Si O Si O Si Si O O Si O O O O O O O Si O Si O O O O O O O O O Hf Hf Hf O O O Hf O Hf O Hf O Hf Hf Hf O O O Hf O O Hf Hf O O Hf Hf O O O Hf O O Hf O O Hf O O O O O Hf Hf O O Hf O O Hf O O Hf Hf O O O O O O O O O O O Hf O O O Ca Ca O Ca Ca O O O O Ca Sc O Ca O O Sc O", "tags": "00011000001101010111011001100101111101110100111110001101111001001010101012121222221222212211211211212121112211121121212211221222211121121121112211111111111111111", "positions_angstrom": [[0.76, 0.581, 6.107], [4.452, 4.374, 8.273], [8.65, 3.185, 6.996], [8.148, 6.475, 15.972], [9.237, 3.403, 10.428], [4.683, 7.5, 6.806], [5.706, 1.906, 6.199], [0.191, 9.733, 6.813], [2.17, 0.05, 5.454], [8.631, 1.666, 6.407], [6.299, 7.098, 10.788], [4.728, 7.072, 10.486], [9.533, 9.768, 7.956], [10.382, 6.754, 18.015], [4.379, 6.017, 6.193], [1.414, 4.645, 16.142], [1.183, 1.844, 7.032], [1.534, 1.431, 10.674], [9.441, 1.833, 10.136], [9.953, 4.056, 13.107], [5.341, 3.475, 5.934], [5.561, 10.231, 9.823], [7.17, 4.483, 12.297], [3.704, 10.429, 7.709], [3.813, 7.754, 8.162], [4.488, 9.392, 12.235], [10.27, 10.463, 11.863], [9.352, 4.511, 7.6], [2.787, 3.875, 6.296], [9.857, 8.552, 14.947], [4.206, 8.718, 5.816], [2.281, 3.238, 16.067], [10.352, 10.058, 9.335], [9.443, 5.603, 15.653], [10.325, 3.785, 11.555], [6.417, 0.576, 12.408], [7.197, 1.58, 5.656], [6.767, 8.548, 11.38], [3.182, 4.4, 9.337], [6.496, 5.885, 11.852], [8.646, 0.603, 7.649], [3.282, 3.746, 10.837], [1.56, 3.396, 7.243], [2.054, 3.38, 8.788], [3.341, 7.368, 9.661], [7.745, 6.609, 17.579], [4.023, 9.238, 13.794], [3.004, 2.066, 10.975], [2.353, 8.342, 10.368], [7.62, 7.162, 7.955], [9.89, 1.242, 5.413], [4.726, 0.668, 8.739], [5.816, 9.899, 11.442], [3.507, 1.962, 12.494], [8.622, 8.436, 7.952], [0.072, 0.704, 10.485], [7.184, 6.793, 9.465], [3.923, 1.577, 9.775], [6.217, 3.59, 13.251], [9.582, 4.357, 9.196], [0.354, 4.46, 6.964], [2.461, 8.831, 13.763], [4.675, 0.869, 5.479], [4.265, 4.461, 6.648], [8.533, 4.917, 13.129], [3.661, 10.243, 6.084], [2.636, 5.883, 9.531], [8.454, 5.859, 7.371], [9.882, 10.094, 14.643], [5.608, 1.663, 7.816], [7.73, 3.648, 11.001], [6.298, 7.531, 7.068], [2.586, 5.042, 19.555], [6.766, 1.566, 23.442], [3.018, 6.09, 14.52], [5.328, 1.565, 21.916], [6.232, 1.766, 17.569], [10.583, 5.06, 21.912], [6.44, 10.314, 21.629], [9.21, 5.059, 23.38], [3.914, 6.82, 21.436], [10.578, 1.564, 21.913], [10.449, 3.287, 17.968], [5.325, 8.566, 21.922], [3.912, 10.318, 21.434], [7.913, 10.313, 23.014], [9.172, 3.304, 21.428], [3.72, 6.856, 19.258], [7.916, 6.812, 23.014], [7.916, 3.309, 23.012], [5.196, 0.035, 17.723], [2.57, 8.569, 19.518], [3.954, 8.57, 23.394], [1.106, 5.086, 18.214], [2.344, 10.242, 17.627], [9.166, 6.814, 21.429], [3.815, 10.304, 19.224], [9.024, 10.288, 19.363], [1.514, 8.565, 23.441], [10.278, 5.008, 19.809], [2.663, 6.814, 23.018], [8.952, 3.3, 19.246], [6.449, 3.313, 21.621], [10.261, 1.556, 19.797], [0.632, 8.221, 15.994], [3.788, 3.258, 19.362], [1.199, 3.312, 21.621], [6.771, 5.06, 23.442], [1.099, 1.469, 18.115], [7.644, 3.54, 17.574], [8.385, 8.046, 15.536], [2.665, 3.312, 23.015], [5.107, 3.445, 17.776], [10.332, 10.298, 17.84], [1.192, 6.814, 21.628], [5.048, 8.518, 19.664], [1.19, 10.315, 21.628], [8.93, 6.857, 19.348], [2.661, 10.316, 23.018], [9.206, 8.564, 23.384], [4.105, 0.18, 14.552], [1.069, 6.295, 14.97], [3.956, 1.565, 23.39], [3.921, 3.311, 21.432], [6.372, 5.065, 18.154], [6.441, 6.815, 21.63], [1.519, 5.062, 23.441], [10.577, 8.565, 21.914], [5.332, 5.062, 21.917], [4.994, 6.594, 17.543], [7.782, 5.089, 19.601], [10.362, 8.564, 19.801], [9.162, 10.315, 21.427], [5.1, 5.103, 19.767], [5.099, 1.642, 19.744], [6.766, 8.564, 23.444], [2.562, 1.517, 19.516], [7.847, 1.331, 18.788], [1.513, 1.568, 23.442], [7.906, 8.663, 19.134], [1.11, 8.523, 18.107], [2.542, 3.232, 17.709], [3.96, 5.063, 23.386], [9.206, 1.559, 23.387], [1.032, 8.596, 12.024], [8.691, 0.752, 13.176], [6.446, 1.796, 15.594], [7.869, 3.611, 15.201], [6.266, 8.581, 17.648], [4.943, 8.204, 14.7], [3.5, 3.235, 15.042], [2.329, 6.816, 17.682], [9.542, 2.727, 13.904], [1.74, 10.414, 15.191], [5.149, 1.722, 13.848], [1.347, 1.914, 16.045], [3.056, 4.289, 13.08], [10.35, 7.534, 13.764], [6.729, 5.736, 15.528], [4.725, 6.474, 15.446], [0.788, 4.868, 13.558]]}, "run_times": ["melt and quench of 2 cells with the learned potential PET-MAD, 64 runs (161 atoms): 2,062 to 7,058 s each on 4 vCPUs (AMD EPYC, Intel Xeon).", "r²SCAN relaxation, 128 runs (161 atoms): 92 to 856 s each on 16 vCPUs (AMD EPYC, Intel Xeon).", "HSE06 single point, 4 runs (161 atoms): 427 to 442 s each on 16 vCPUs (AMD EPYC)."]}